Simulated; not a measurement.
{"formula": "Li6Cr2O7", "space_group": "P-1", "property": "orbital make-up of the electronic states", "method": {"name": "r²SCAN+U (U = 1 eV on Cr), with Löwdin's projections of the states", "program": "our DFT code", "known_error": "In our tests on eleven compounds of Cr to Ni, VASP's U, which acts on other orbitals than our DFT code's, gave the d states 1 to 9 points more of the valence edge, in one made the lowest empty state another band's, and moved the d states' centre up by up to 0.4 eV and the anion's p down by up to 0.6 in the five where those were compared, while another choice of orbitals often changes a share by 10 to 60% of itself."}, "notes": ["Our DFT code projects the states on free atoms' orbitals, made orthogonal by Löwdin's method, and our own script averages over energy, so counts and shares are approximate.", "A shell's centre is the mean energy of the middle 80% of its filled states, over all its element's atoms, and its marks are the means around their 10% and 90% points. Its count includes its share of the bonds, so a formally empty shell has one too.", "What a shell has below the lowest energy that is counted, as in the 2s bands of N, O and F, is left out, so its count can be short.", "Energies are from the valence-band top, and states are counted down to −12 eV. A shell may have gaps between its marks, so its centre is a mean and needn't be a level. Weight in a distant band can pull a mark far out, and the centre too.", "The U lowers the filled states of the shell that it acts on and raises the empty ones, so these figures depend on its size.", "The shares of the highest filled and the lowest empty state are means over any states that are degenerate with them. Those within 0.3 eV can differ, since a flatter band nearby can outweigh that state.", "The rest of the states lies in shells that aren't named, such as most elements' outer s, or in no orbital, as between the atoms. Most metals' empty p shells aren't projected on, so their neighbours' counts and shares take in part of that weight.", "The remaining notes are on the crystal's structure and ground state.", "In our tests on oxides, the gap in r²SCAN with a U missed measured ones by 0.5 eV on average, and was about as often too wide as too narrow.", "r²SCAN+U can choose the wrong magnetic order, or give one to a crystal that really has none."], "caution": "The crystal's structure or ground state is in some doubt; see the notes after the results.", "values": {"filled_shells": {"Cr 3d": {"electrons_per_atom": 4.0, "centre_eV": -3.24, "lower_mark_eV": -5.2, "upper_mark_eV": -0.2}, "O 2p": {"electrons_per_atom": 5.1, "centre_eV": -2.99, "lower_mark_eV": -4.9, "upper_mark_eV": -1.1}}, "shares_within_0.3_eV_of_the_valence_band_top_percent": {"O 2p": 49, "Cr 3d": 46, "the rest": 5}, "shares_within_0.3_eV_of_the_conduction_band_bottom_percent": {"Cr 3d": 64, "O 2p": 30, "the rest": 6}, "shares_of_the_highest_filled_state_percent": {"O 2p": 51, "Cr 3d": 43, "the rest": 6}, "shares_of_the_lowest_empty_state_percent": {"Cr 3d": 63, "O 2p": 30, "the rest": 7}}, "structure": {"cell": {"a": 5.002, "b": 4.917, "c": 5.667, "alpha": 73.35, "beta": 89.04, "gamma": 79.32}, "sites": [["Li", "2i", 0.1321, 0.2685, 0.1591], ["Li", "2i", 0.1439, 0.295, 0.6948], ["Li", "2i", 0.4242, 0.7458, 0.5635], ["Cr", "2i", 0.3547, 0.7468, 0.0772], ["O", "1a", 0, 0, 0], ["O", "2i", 0.2393, 0.5312, 0.3558], ["O", "2i", 0.2802, 0.529, 0.873], ["O", "2i", 0.5049, 1.0069, 0.7713]], "relaxed_in": "r²SCAN+U (U = 1 eV on Cr)", "starting_structure": "a calculated one from the Open Quantum Materials Database"}, "ground_state": {"method": "r²SCAN+U", "program": "our DFT code", "energy_above_hull_meV_per_atom": 25, "magnetic_order": "antiferromagnetic"}, "notes_on_the_results": {"notes": ["The remaining notes are on the crystal's structure and ground state.", "The electrons with a U may settle in several states, and this is the lowest that a search found in this cell."]}, "run_times": {"this_property": ["Our DFT code, r²SCAN+U single point with density of states (30 atoms, 75 k-points, 660-point k-mesh for the density of states, spin-polarised): 99 s on 16 vCPUs (Intel Xeon)."]}}